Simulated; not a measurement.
{"molecule": "IrF", "what": "The cross section and rate for the ionisation of iridium monofluoride by electrons, with its polarisability, in the gas", "formula": "FIr", "about": "Each species is calculated as one molecule in vacuum, in its lowest form found. Molecules are chosen to fill series, and some have never been made.", "series": ["The ions of MF, in the gas", "The ions of IrX, in the gas", "The ions of IrOₙF, in the gas", "The ions of IrHₙF, in the gas", "The ions of IrFₙ, in the gas", "The ions of IrFClₙ, in the gas", "The ions of IrF(CO)ₙ, in the gas"], "method": {"structure": "The lowest form found of the neutral, a triplet, from starts that the learned potential OrbMol-v2 proposed. It was relaxed in ωB97X-D3(BJ), in PySCF.", "cross_section": "The binary-encounter-Bethe (BEB) model of Kim and Rudd (Phys. Rev. A 50, 3954), a formula with no fitted constant, on the binding and kinetic energies of Hartree–Fock orbitals from PySCF 2.15.1. Those are in def2-TZVP. The level with the largest share (85%) of the orbital that ωB97X-D3(BJ)'s ion lacks is moved to ωB97M-V's vertical ionisation energy, as is any that lies above that, and the others keep Hartree–Fock's energies, which are often too deep. The rates depend strongly on those levels, so they're rougher than the peak. It's the total over all the ions that a collision gives, but leaves out excitation followed by autoionisation. Orbitals of like energies are listed together. Atoms beyond Ne have that basis uncontracted, and SBKJC core potentials, after Huo and Kim (Chem. Phys. Lett. 319, 576). Ionisation from those cores is left out.", "on_G₀W₀'s_levels": "The same sum, on ωB97X-D3(BJ)'s orbitals in that basis, with their binding energies from PySCF's G₀W₀ (density-fitted, by analytic continuation), and with no level moved. Each estimates a band of the photoelectron spectrum, without spin–orbit coupling, though beyond about 20 eV a real band often breaks up into satellites. Levels that DFT puts deeper than 40 eV only keep DFT's energies, and are marked so. A level's make-up is Löwdin's, in the free atoms' orbitals. Each spin has levels of its own, which only roughly stand for the ion's multiplets.", "dipole_and_polarisability": "ωB97M-V without its VV10 term, in PySCF, with all electrons in x2c-TZVPPall and diffuse functions. The polarisability is the electronic part alone, from the dipole in small static fields."}, "checks_against_measurements": ["On 1 measured peak cross section of a transition metal's compound, BEB on Hartree–Fock's levels is off by 0.30 Å² (2.0%), but that is too few to judge. BEB on G₀W₀'s levels is off by 9.7%.", "The rates, and the cross sections away from the peak, aren't checked.", "On 23 measured first photoelectron bands of transition metals' compounds (mostly closed shells), G₀W₀ is off by a mean of 0.25 eV (2.6%) and at most 0.7 eV, which passes the limit of 5% that was set beforehand. Their deeper levels aren't checked.", "On 16 measured polarisabilities (of hydrides, halides, three metallocenes and OsO4), ωB97M-V is off by a mean of 0.31 Å³ (3.6%), which passes the limit of 6% that was set beforehand, as do its trends. It had no case like this one, so this counts as unchecked."], "vertical_ionisation_energy_eV": {"ωB97M-V": 9.39, "PBE0-D3(BJ)": 9.39, "r²SCAN-D4": 9.54, "B2GP-PLYP-D3(BJ)": 9.47, "CCSD(T)": 9.4}, "Hartree–Fock_orbitals_[binding_eV,kinetic_eV,electrons]": [[8.2, 19.2, 1, "moved to the ionisation energy"], [11.4, 60.8, 3], [12.8, 70.5, 2], [13.8, 64.7, 2], [16.1, 76.9, 2], [16.8, 79.1, 1], [17.2, 73.5, 2], [17.8, 75.5, 1], [40.6, 105.7, 2], [65.0, 60.7, 3], [70.2, 60.1, 3], [113.3, 46.2, 1], [116.9, 45.3, 1], [713.6, 1013.4, 2]], "BEB_cross_section_Å²": {"10 eV": 0.0619, "12 eV": 0.324, "15 eV": 1.03, "20 eV": 2.38, "30 eV": 4.33, "50 eV": 5.92, "70 eV": 6.37, "100 eV": 6.4, "200 eV": 5.42, "500 eV": 3.39, "1000 eV": 2.11}, "its_peak": {"eV": 86, "Å²": 6.44}, "BEB_rate_coefficient_for_Maxwellian_electrons_m³_per_s": {"kT = 2 eV": {"value": 1.8e-16, "with_the_methods'_highest_and_lowest_ionisation_energies": [1.7e-16, 1.8e-16]}, "kT = 3 eV": {"value": 1.4e-15, "with_the_methods'_highest_and_lowest_ionisation_energies": [1.3e-15, 1.4e-15]}, "kT = 5 eV": {"value": 8.8e-15, "with_the_methods'_highest_and_lowest_ionisation_energies": [8.6e-15, 8.8e-15]}, "kT = 10 eV": {"value": 4.4e-14, "with_the_methods'_highest_and_lowest_ionisation_energies": [4.4e-14, 4.4e-14]}}, "on_G₀W₀'s_levels": {"G₀W₀_levels_[binding_eV,kinetic_eV,electrons,make-up]": [[8.8, 36.6, 1, "51% Ir 6s, 45% Ir 5d"], [9.5, 61.7, 2, "91% Ir 5d"], [9.8, 43.3, 1, "50% Ir 5d, 42% Ir 6s"], [10.4, 66.3, 2, "85% Ir 5d"], [11.0, 63.8, 2, "90% Ir 5d"], [14.1, 77.4, 2, "86% F 2p"], [14.8, 74.9, 2, "76% F 2p, 24% Ir 5d"], [15.4, 79.5, 2, "77% F 2p"], [35.1, 107.3, 2, "93% F 2s"], [59.2, 60.9, 3, "100% Ir 5p", "DFT's"], [60.9, 60.6, 3, "100% Ir 5p", "DFT's"], [103.3, 46.8, 2, "100% Ir 5s", "DFT's"], [672.9, 1012.9, 2, "100% F 1s", "DFT's"]], "BEB_cross_section_Å²": {"10 eV": 0.161, "12 eV": 0.83, "15 eV": 1.95, "20 eV": 3.77, "30 eV": 6.02, "50 eV": 7.78, "70 eV": 8.21, "100 eV": 8.12, "200 eV": 6.73, "500 eV": 4.13, "1000 eV": 2.55}, "its_peak": {"eV": 78, "Å²": 8.24}, "BEB_rate_coefficient_for_Maxwellian_electrons_m³_per_s": {"kT = 2 eV": 3.8e-16, "kT = 3 eV": 2.6e-15, "kT = 5 eV": 1.4e-14, "kT = 10 eV": 6.5e-14}, "agreement": "Its first level, at 8.78 eV, is 5% below ωB97M-V's vertical ionisation energy without its spin–orbit shift. Its peak is 28% above that on Hartree–Fock's levels, and its rate at kT = 3 eV is 88% above theirs."}, "in_ωB97M-V": {"dipole_moment_D": 3.6, "mean_polarisability_Å³": 6.17}, "atoms_in_ωB97X-D3(BJ)_Å": "Ir 0.000 0.000 0.000; F -1.788 -0.336 -0.411", "notes_on_the_results": {"doubts": ["The spin–orbit shift, which is only rough for a transition metal's ions, is 0.11 eV for the vertical ionisation energy."]}, "run_times": ["ωB97X-D3(BJ) relaxations of a neutral species, with its vibrations, and its single points in four functionals and with spin–orbit coupling, and its ions at that structure, its Hartree–Fock orbitals and its dipole in small fields, in PySCF (2 atoms): 474 s on 4 vCPUs (AMD EPYC).", "ωB97X-D3(BJ) single points of a neutral and its cation, with the neutral's Hartree–Fock orbitals and G0W0 levels, in PySCF (2 atoms): 24 s on 4 vCPUs (AMD EPYC)."]}